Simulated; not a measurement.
{"formula": "AlTa7N8", "space_group": "Fm-3m", "property": "pair of antisites", "of": {"defect": "Al and Ta on each other's sites", "charge": 0}, "method": {"name": "r²SCAN supercell, relaxed in a fixed cell", "program": "dft", "known_error": "It wasn't checked against measurement; in seven tests a larger cell changed it by up to 0.34 eV, and may change it by more where the two atoms aren't neighbours or leave their sites."}, "notes": ["An element's sites are numbered in the order in which the structure lists them.", "The values leave out spin–orbit coupling."], "structure": {"cell": {"a": 8.722}, "sites": [["Al", "4a", 0, 0, 0], ["Ta", "4b", 0.5, 0.5, 0.5], ["Ta", "24d", 0, 0.25, 0.25], ["N", "8c", 0.25, 0.25, 0.25], ["N", "24e", 0.2285, 0, 0]], "relaxed_in": "r²SCAN", "starting_structure": "an ordered model of a disordered alloy, made by putting other elements into a structure from the Materials Project or the Crystallography Open Database and relaxing it with the learned potential PET-OMat"}, "values": {"energy_to_exchange_two_nearby_atoms_eV": null}, "ground_state": {"method": "r²SCAN", "program": "dft", "energy_above_hull_meV_per_atom": 373, "magnetic_order": "none"}, "notes_on_the_results": {"notes": ["Its energy isn't settled. The crystal itself has a lower form, into which the defect lets it relax. With both atoms back on their own sites, the supercell of 96 atoms relaxes to 25 meV per atom under the crystal, or 2.44 eV in all. There N has moved furthest, by 0.28 Å, and to within 0.1 Å the space group is C2. The electrons or holes that it frees crowd the bands of so small a supercell, which can make its energy far too high. In a supercell of 96 atoms that repeats every 10.7 Å, the calculation gave −1.13 eV for the exchange of Al–Ta2 (3.08 Å). The swap is set against the supercell relaxed without it, which lies 2.44 eV under the undistorted crystal. A lone swap's energy in this crystal may be very different, so nothing here counts as a value. A learned potential (PET-OMat) finds the crystal itself ready to distort, as DFT does, so DFT started from the undistorted crystal. Other minima weren't looked for, and one may be lower."]}, "run_times": {"this_property": ["The learned potential PET-OMat, relaxations of a supercell with an antisite pair (96 atoms, 2 defect positions): 55 s on 16 vCPUs (AMD EPYC).", "r²SCAN relaxation in a fixed cell, 3 runs (96 atoms, 3×3×3 k-mesh): from 3.1 min (10 steps) to 5.7 min (12 steps) on 16 vCPUs (AMD EPYC), summing to 12 min.", "r²SCAN single point, 7 runs: from 46 s (16 atoms, 960 k-points) to 6.5 min (96 atoms, 160 k-points) on 16 vCPUs, summing to 24 min.", "r²SCAN single point (16 atoms, 162 k-points): 18 s on 4 vCPUs (AMD EPYC).", "Together these used 9.8 vCPU-hours.", "Its runs, timed or not, include those on the perfect crystal."]}}